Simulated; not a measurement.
{"about": "The threshold displacement energy is the least kinetic energy that one atom of a crystal has to be given for a defect to be left behind. It decides which ions and electrons damage the crystal in plasma etching, ion implantation and electron microscopy, and it depends strongly on the direction of the kick.", "case": "O, bonded to 2 Si, in Si2N2O (sinoite structure), kicked in one direction (about 3° off the line of one of its bonds, towards that neighbour, 3° from pointing at a bonded neighbour)", "series": ["Displacing O, bonded to 2 Si, in Si2N2O (sinoite structure), as the kick's direction (indexed in axes of about 8.9, 5.5 and 4.8 Å) changes", "Displacing an atom Z, bonded to 2 A, in crystals A2X2Z of the sinoite structure, with the kick's direction fixed (about 3° off the line of one of its bonds, towards that neighbour, 3° from pointing at a bonded neighbour), as the crystal changes"], "method": "Born–Oppenheimer molecular dynamics in r²SCAN, in VASP (plane waves to 400 eV, the PAW files Si_GW, N_GW_new, O_GW_new, the Γ point alone, no spin, and Gaussian smearing of 0.1 eV), in a cell of 200 atoms at the lattice constants of r²SCAN. One atom of the relaxed crystal is given the kick, and our own velocity Verlet integrator moves the atoms on VASP's forces. Friction on the half of the atoms that lie farthest from the kick stands in for the rest of the crystal. A trajectory ends once every atom is back on a site of its own element, though not necessarily its first one, or once the damage has stopped changing. What is left is then relaxed, and counts as damage if an atom is still out of place and the cell lies over 0.5 eV above the perfect one. The kick is raised in strides of 20%, or more while no atom gets far, and the first stride that leaves damage is halved. Where an atom first went over 1.8 bonds and came back, at under two thirds of the threshold, the kicks 9.5% on either side are tried too.", "limits": "The nuclei are classical and start at rest, with no thermal or zero-point motion, which would blur the threshold. The electrons stay in their lowest state without spin, so excited states and doping play no part. The cell as a whole is neutral, though a vacancy and an interstitial in it can take opposite charges. Damage counts as lasting if it's still there at the end, however small the barrier to its healing, so much of it may not survive at room temperature. A stronger kick doesn't always leave more damage, and a narrow window of damage can be missed between the kicks that were tried, or below them.", "tests_of_the_method": "The cell's size, the friction and the rules for ending a trajectory were tested without DFT, on 180 thresholds in eight classical models of Si, diamond, SiC, GaN, CdTe, quartz and MgO, against longer runs in cells of about 4,000 atoms with no friction, and with the damage relaxed in both. Of the thresholds for any damage, 60% were the same and 86% within 20%, but 8% differed by over a factor of 1.5, and those for a vacancy and an interstitial did about as well. In the same models a search in steps of 9.5% found a lower window of damage in a tenth of the cases, a median 30% lower. The PAW files' errors at short range are from two free atoms' energy in r²SCAN, in VASP at 400 eV, less that with all electrons, in PySCF. Of 24 relaxed vacancy–interstitial pairs that were drawn at random (in Al2O3, AlN, GaAs, Ge, MgO, Si3N4, SiC, SiGe, SiO2), and run for 0.5 ps at about 250 K, 24 lasted. ", "lab_check": "In oxides this method missed its check against measurements. It sets r²SCAN's least threshold for a vacancy and an interstitial, over 10 to 16 directions, against one study's least threshold for each atom, as measured by irradiation with electrons: Al in Al2O3, 16.4 against 18 eV (−9%, Radiation Effects 74, 181 (1983)); O in Al2O3, 21.6 against 76 eV (−72%, Radiation Effects 74, 181 (1983)); O in MgO, 19.7 against 49 eV (−60%, J. Chem. Phys. 90, 807 (1989)). Other measurements for O in Al2O3 run from 40 to 90 eV. The median error is 60%, against a pass mark of 25%. Of the 3 pairs whose measured values differ by a factor of 1.5 or more, 3 are in the right order, against a mark of 80%, and the error in their log ratios is 81% of those ratios' size, against a mark of 50%. That is 3 of the 6 atoms that were planned, and the rest were left out for their cost and their little use in chips. Our damage may be among any element and has to last only a picosecond or less, whereas a measurement is put down to one element, and sees only defects that last far longer. The cause of the miss isn't known. These lowest pairs were each run for 0.5 ps at about 280 K and at 890 K. That of O in Al2O3 healed in one of its two runs, but the next lowest, at 23.7 eV, lasted, as did the other two.", "crystal_in_r²SCAN": {"name": "Si2N2O (sinoite structure)", "axes_in_which_directions_are_indexed_Å": {"a": [8.882, 0.0, 0.0], "b": [0.0, 5.493, 0.0], "c": [0.0, 0.0, 4.853]}, "volume_per_atom_Å³": 11.84, "masses_Da": {"Si": 28.08, "N": 14.01, "O": 16.0}, "shortest_distance_between_the_supercell's_images_Å": 14.3, "the_struck_atom's_bonds_Å": {"Si": [1.63, 1.63]}, "the_struck_atom's_Bader_charge": -1.63, "mean_Bader_charges": {"Si": 3.12, "N": -2.3, "O": -1.63}}, "direction": {"name": "about 3° off the line of one of its bonds, towards that neighbour, 3° from pointing at a bonded neighbour", "unit_vector": [-0.967, 0.227, 0.112], "atoms_near_its_line": [{"element": "Si", "ahead_Å": 1.63, "aside_Å": 0.08}, {"element": "N", "ahead_Å": 2.17, "aside_Å": 1.62}, {"element": "N", "ahead_Å": 2.24, "aside_Å": 1.56}]}, "threshold_displacement_energy_in_r²SCAN": {"for_any_lasting_damage": {"eV": 49.1, "between_eV": [46.9, 51.4]}, "for_a_vacancy_and_an_interstitial": {"eV": 49.1, "between_eV": [46.9, 51.4]}, "about": "Each is the middle of the two kicks that it lies between. The second needs an empty site: one that is left over when as many sites as possible are each given an atom of their own, within 0.8 of their shortest bond, or 0.65 for an atom of another element that has a nearer site. In this open network, an atom with up to four neighbours also fills its first site while it keeps half of them, and has no bond to its own element. And a left-over site with up to four neighbours counts as empty only if the changes in all the atoms' coordination numbers, taken without sign and with 2 more for each bond between anions, add up to more than its own number of neighbours. Otherwise the network is taken to have only switched bonds. The second is usually sought up to three times the first, or 153 eV. The first also counts switched bonds and swapped atoms, if they cost over 0.5 eV. Either counts damage among any of the crystal's elements, and not only the struck one."}, "kicks_tried_in_r²SCAN": [{"kick_eV": 11.9, "outcome": "no damage: the crystal healed", "farthest_move_of_the_struck_atom_Å": 0.71, "most_kinetic_energy_of_another_atom_eV": 7.3, "fs": 137, "steps": 65, "drift_in_energy_as_percent_of_the_kick": 3.6}, {"kick_eV": 14.3, "outcome": "no damage: the crystal healed", "farthest_move_of_the_struck_atom_Å": 0.84, "most_kinetic_energy_of_another_atom_eV": 9.0, "fs": 139, "steps": 68, "drift_in_energy_as_percent_of_the_kick": 1.8}, {"kick_eV": 17.2, "outcome": "no damage: the crystal healed", "farthest_move_of_the_struck_atom_Å": 0.96, "most_kinetic_energy_of_another_atom_eV": 11.3, "fs": 141, "steps": 72, "drift_in_energy_as_percent_of_the_kick": 1.7}, {"kick_eV": 20.6, "outcome": "no damage: the crystal healed", "farthest_move_of_the_struck_atom_Å": 1.07, "most_kinetic_energy_of_another_atom_eV": 13.9, "fs": 173, "steps": 89, "drift_in_energy_as_percent_of_the_kick": 1.3}, {"kick_eV": 24.8, "outcome": "no damage: the crystal healed", "farthest_move_of_the_struck_atom_Å": 1.25, "most_kinetic_energy_of_another_atom_eV": 17.2, "fs": 173, "steps": 92, "drift_in_energy_as_percent_of_the_kick": 0.6}, {"kick_eV": 27.1, "outcome": "no damage: the crystal healed", "farthest_move_of_the_struck_atom_Å": 1.44, "most_kinetic_energy_of_another_atom_eV": 19.1, "fs": 134, "steps": 80, "drift_in_energy_as_percent_of_the_kick": 0.3}, {"kick_eV": 29.7, "outcome": "no damage: the crystal healed", "farthest_move_of_the_struck_atom_Å": 1.64, "most_kinetic_energy_of_another_atom_eV": 21.1, "fs": 223, "steps": 121, "drift_in_energy_as_percent_of_the_kick": 0.3}, {"kick_eV": 32.6, "outcome": "no damage: the crystal healed", "farthest_move_of_the_struck_atom_Å": 1.92, "most_kinetic_energy_of_another_atom_eV": 23.4, "fs": 220, "steps": 120, "drift_in_energy_as_percent_of_the_kick": 0.0}, {"kick_eV": 35.7, "outcome": "no damage: the crystal healed", "farthest_move_of_the_struck_atom_Å": 2.45, "most_kinetic_energy_of_another_atom_eV": 26.1, "fs": 221, "steps": 116, "drift_in_energy_as_percent_of_the_kick": -0.1}, {"kick_eV": 42.8, "outcome": "no damage: the crystal healed", "farthest_move_of_the_struck_atom_Å": 2.98, "most_kinetic_energy_of_another_atom_eV": 31.9, "fs": 222, "steps": 127, "drift_in_energy_as_percent_of_the_kick": 0.4}, {"kick_eV": 46.9, "outcome": "no damage: the crystal healed", "farthest_move_of_the_struck_atom_Å": 3.11, "most_kinetic_energy_of_another_atom_eV": 35.3, "fs": 228, "steps": 132, "drift_in_energy_as_percent_of_the_kick": -0.1}, {"kick_eV": 51.4, "outcome": "damage (empty sites: 1 O and 1 Si; atoms between sites or sharing one: 2 O and 4 Si; atoms that are shifted, but keep their neighbours: 1 N)", "farthest_move_of_the_struck_atom_Å": 4.3, "most_kinetic_energy_of_another_atom_eV": 39.1, "stored_energy_eV": 21.15, "fs": 457, "steps": 186, "drift_in_energy_as_percent_of_the_kick": 0.1}], "course_of_the_weakest_damaging_kick_in_r²SCAN": {"kick_eV": 51.4, "columns": ["fs", "the struck atom's distance from its site, Å", "its kinetic energy, eV", "the cell's potential energy, eV"], "rows": [[2.72, 0.63, 26.15, 23.37], [3.69, 0.76, 6.27, 35.0], [5.53, 0.77, 2.83, 12.34], [8.25, 0.57, 6.69, 6.36], [12.44, 0.28, 8.52, 8.79], [18.46, 0.54, 4.62, 17.3], [27.65, 1.1, 4.48, 21.41], [42.01, 1.89, 2.14, 34.81], [63.47, 2.83, 1.4, 39.57], [92.6, 3.46, 0.3, 39.75], [140.19, 4.22, 0.08, 35.35], [210.32, 4.13, 0.06, 32.78], [312.28, 4.13, 0.22, 29.08]], "highest_potential_energy": {"eV": 40.14, "as_percent_of_the_kick": 78, "fs": 87.6, "the_struck_atom's_distance_from_its_site_Å": 3.38}, "most_kinetic_energy_of_another_atom": {"element": "Si", "eV": 39.15, "fs": 6.9}, "closest_approaches_Å": {"N–N": 2.44, "N–O": 1.93, "N–Si": 1.47, "O–O": 2.24, "O–Si": 0.95, "Si–Si": 1.81}, "error_of_the_PAW_files_for_two_free_atoms_that_close_as_percent_of_the_kick": {"N–Si": 0.1, "O–Si": -6.1}}, "what_it_leaves_in_r²SCAN": {"kick_eV": 51.4, "the_struck_atom_ends": "between sites, 3.6 Å from its start", "empty_sites": [{"element": "O", "from_the_struck_atom's_site_Å": 0.0}, {"element": "Si", "from_the_struck_atom's_site_Å": 1.63}], "atoms_out_of_place": 7, "the_six_that_moved_most": [{"atom": "another Si (number 142)", "moved_Å": 6.1, "nearest_site": "Si", "from_that_site_Å": 1.43, "from_the_nearest_empty_site_or_its_periodic_image_Å": 6.1, "neighbours_Å": [["N", 1.64], ["O", 1.66], ["N", 1.68], ["N", 1.92], ["Si", 2.42], ["Si", 2.45]]}, {"atom": "the struck O (number 8)", "moved_Å": 3.59, "nearest_site": "O", "from_that_site_Å": 1.73, "from_the_nearest_empty_site_or_its_periodic_image_Å": 3.59, "neighbours_Å": [["Si", 1.61], ["Si", 1.87]]}, {"atom": "another Si (number 62)", "moved_Å": 1.31, "nearest_site": "Si", "from_that_site_Å": 1.31, "from_the_nearest_empty_site_or_its_periodic_image_Å": 5.02, "neighbours_Å": [["O", 1.58], ["N", 1.7], ["N", 1.72], ["O", 1.85], ["Si", 2.5], ["Si", 2.76]]}, {"atom": "another Si (number 143)", "moved_Å": 1.28, "nearest_site": "Si", "from_that_site_Å": 1.28, "from_the_nearest_empty_site_or_its_periodic_image_Å": 5.56, "neighbours_Å": [["O", 1.62], ["O", 1.62], ["N", 1.74], ["N", 1.86], ["Si", 2.42], ["Si", 2.6]]}, {"atom": "another Si (number 1)", "moved_Å": 1.26, "nearest_site": "Si", "from_that_site_Å": 1.26, "from_the_nearest_empty_site_or_its_periodic_image_Å": 3.03, "neighbours_Å": [["O", 1.61], ["N", 1.7], ["N", 1.75], ["N", 1.79], ["Si", 2.46], ["Si", 2.77]]}, {"atom": "another O (number 38)", "moved_Å": 0.83, "nearest_site": "O", "from_that_site_Å": 0.83, "from_the_nearest_empty_site_or_its_periodic_image_Å": 4.69, "neighbours_Å": [["Si", 1.62], ["Si", 1.7]]}], "atoms_that_took_a_like_atom's_site": 0, "stored_energy_eV": 21.15, "stored_as_percent_of_the_kick": 41}, "energies_by_method": {"about": "Single points in VASP, without spin, on the r²SCAN structures from the kick of 51.4 eV, each less the perfect cell's energy in the same method. They show how far the methods agree on the energies behind the threshold, and aren't thresholds themselves.", "potential_energy_of_its_highest_frame": {"r²SCAN": {"eV": 40.14}, "PBEsol": {"eV": 37.21, "percent_over_r²SCAN": -7.3}, "RPBE": {"eV": 37.4, "percent_over_r²SCAN": -6.8}, "HSE06": {"eV": 41.5, "percent_over_r²SCAN": 3.4}, "with_other_settings": {"r²SCAN on four k-points": {"eV": 40.14, "percent_over_r²SCAN": 0.0}, "r²SCAN at 900 eV, with the PAW files Si_GW, N_h_GW, O_h_GW": {"eV": 40.13, "percent_over_r²SCAN": 0.0}}, "the_methods_agree_on_its_sign": true}, "energy_stored_in_the_relaxed_damage": {"r²SCAN": {"eV": 21.15}, "PBEsol": {"eV": 19.78, "percent_over_r²SCAN": -6.5}, "RPBE": {"eV": 19.83, "percent_over_r²SCAN": -6.3}, "HSE06": {"eV": 21.34, "percent_over_r²SCAN": 0.9}, "with_other_settings": {"r²SCAN on four k-points": {"eV": 21.15, "percent_over_r²SCAN": 0.0}, "r²SCAN at 900 eV, with the PAW files Si_GW, N_h_GW, O_h_GW": {"eV": 21.16, "percent_over_r²SCAN": 0.0}}, "the_methods_agree_on_its_sign": true}, "spin": "In r²SCAN, a start from parallel moments on the atoms around the damage finds no lower state with spin."}, "projectiles_from_r²SCAN's_threshold_for_any_damage": {"about": "The least energy with which each could hand a free atom of this element 49.1 eV, in one head-on collision. These aren't a real ion's thresholds: it loses energy on its way in and pushes on several atoms at once, but in a compound can hand on more by way of another element's atom.", "ions_eV": {"H": 220.0, "He": 76.7, "B": 51.0, "F": 49.5, "Ar": 60.1, "As": 84.7, "Xe": 127.0}, "electron_keV": 281.0}, "doubts": ["Some of these results are doubtful; see the notes after them."], "structures": {"about": "Lengths are in Å, positions are Cartesian, and atoms are counted from 0.", "primitive_cell": {"symbols": ["Si", "Si", "Si", "Si", "N", "N", "N", "N", "O", "O"], "cell": [[4.4412, -2.7465, 0.0], [4.4412, 2.7465, 0.0], [0.0, 0.0, 4.8528]], "positions": [[1.5688, -0.8306, 0.0012], [7.3137, 0.8306, 2.4276], [7.3137, -0.8306, 0.0012], [1.5688, 0.8306, 2.4276], [1.9322, -0.6825, 1.6759], [6.9502, 0.6825, 4.1023], [6.9502, -0.6825, 1.6759], [1.9322, 0.6825, 4.1023], [4.4412, 1.5741, 4.5989], [4.4412, -1.5741, 2.1725]]}, "struck_atom_of_the_primitive_cell": 8, "supercell_in_primitive_vectors": [[2, 0, 2], [-2, -1, 1], [2, -2, -2]], "struck_atom_of_the_supercell": {"number": 8, "starts_at": [-4.442, 1.572, 9.448]}, "supercell_after_the_kick_of_51.4_eV": {"symbols": ["Si", "Si", "Si", "Si", "N", "N", "N", "N", "O", "O", "Si", "Si", "Si", "Si", "N", "N", "N", "N", "O", "O", "Si", "Si", "Si", "Si", "N", "N", "N", "N", "O", "O", "Si", "Si", "Si", "Si", "N", "N", "N", "N", "O", "O", "Si", "Si", "Si", "Si", "N", "N", "N", "N", "O", "O", "Si", "Si", "Si", "Si", "N", "N", "N", "N", "O", "O", "Si", "Si", "Si", "Si", "N", "N", "N", "N", "O", "O", "Si", "Si", "Si", "Si", "N", "N", "N", "N", "O", "O", "Si", "Si", "Si", "Si", "N", "N", "N", "N", "O", "O", "Si", "Si", "Si", "Si", "N", "N", "N", "N", "O", "O", "Si", "Si", "Si", "Si", "N", "N", "N", "N", "O", "O", "Si", "Si", "Si", "Si", "N", "N", "N", "N", "O", "O", "Si", "Si", "Si", "Si", "N", "N", "N", "N", "O", "O", "Si", "Si", "Si", "Si", "N", "N", "N", "N", "O", "O", "Si", "Si", "Si", "Si", "N", "N", "N", "N", "O", "O", "Si", "Si", "Si", "Si", "N", "N", "N", "N", "O", "O", "Si", "Si", "Si", "Si", "N", "N", "N", "N", "O", "O", "Si", "Si", "Si", "Si", "N", "N", "N", "N", "O", "O", "Si", "Si", "Si", "Si", "N", "N", "N", "N", "O", "O", "Si", "Si", "Si", "Si", "N", "N", "N", "N", "O", "O"], "cell": [[8.8825, -5.4931, 9.7056], [-13.3237, 2.7465, 4.8528], [0.0, -10.9861, -9.7056]], "positions": [[-7.3, -0.82, 4.87], [-2.8, 0.67, 7.06], [-1.73, -0.91, 4.88], [-7.26, 0.85, 7.36], [-6.94, -0.68, 6.51], [-2.73, 0.63, 8.84], [-1.97, -0.8, 6.6], [-7.04, 0.64, 8.95], [-4.01, 0.65, 6.0], [-4.47, -1.74, 7.06], [-6.93, -6.4, -0.08], [-1.57, -4.66, 2.42], [-1.55, -6.28, -0.01], [-7.2, -4.73, 2.35], [-6.8, -6.2, 1.64], [-1.97, -4.86, 4.08], [-1.87, -6.19, 1.67], [-7.1, -4.78, 4.05], [-4.54, -4.04, 4.59], [-4.37, -6.97, 2.24], [-2.86, -3.56, -0.01], [2.94, -1.9, 2.43], [2.9, -3.56, 0.03], [-2.92, -1.94, 2.42], [-2.53, -3.45, 1.67], [2.52, -2.11, 4.12], [2.52, -3.42, 1.7], [-2.66, -2.13, 4.11], [-0.19, -1.47, 4.68], [0.0, -4.29, 2.18], [-2.97, -3.67, 4.82], [2.97, -1.91, 7.23], [2.92, -3.64, 4.86], [-2.92, -2.09, 7.26], [-2.55, -3.55, 6.49], [2.6, -2.08, 8.94], [2.49, -3.4, 6.53], [-2.55, -2.16, 8.94], [-0.31, -0.6, 8.94], [-0.01, -4.29, 7.02], [-2.91, -3.64, 9.74], [2.95, -1.98, 12.25], [2.91, -3.64, 9.74], [-2.9, -1.92, 12.14], [-2.53, -3.44, 11.41], [2.36, -2.06, 13.82], [2.52, -3.42, 11.38], [-2.51, -2.06, 13.82], [-0.05, -1.11, 14.41], [0.01, -4.25, 11.89], [1.57, -0.82, 0.06], [7.47, 0.82, 2.43], [7.3, -0.81, 0.0], [1.5, 0.84, 2.53], [1.92, -0.66, 1.76], [7.44, 0.84, 4.06], [6.96, -0.66, 1.66], [1.61, 0.55, 4.27], [4.72, 1.61, 4.56], [4.46, -1.55, 2.11], [-3.07, -9.16, -4.81], [2.82, -7.36, -2.41], [3.82, -8.23, -4.53], [-2.77, -7.38, -2.54], [-2.24, -8.82, -3.23], [2.54, -7.52, -0.76], [2.72, -8.79, -3.34], [-2.53, -7.5, -0.78], [0.01, -6.69, -0.3], [0.29, -9.7, -2.86], [-2.84, -8.93, 0.01], [2.85, -7.4, 2.43], [2.86, -9.03, -0.01], [-2.85, -7.38, 2.46], [-2.51, -8.92, 1.65], [2.52, -7.55, 4.11], [2.44, -8.9, 1.65], [-2.46, -7.6, 4.11], [0.01, -6.68, 4.58], [-0.03, -9.89, 2.15], [-2.91, -9.09, 4.87], [2.9, -7.38, 7.28], [2.89, -9.07, 4.86], [-2.88, -7.41, 7.28], [-2.49, -8.94, 6.55], [2.54, -7.5, 8.95], [2.55, -8.89, 6.53], [-2.56, -7.48, 8.97], [0.0, -6.7, 9.43], [0.07, -9.86, 6.92], [1.62, -6.25, -4.86], [7.3, -4.64, -2.43], [7.33, -6.27, -4.87], [1.57, -4.59, -2.4], [1.94, -6.11, -3.16], [6.94, -4.81, -0.77], [6.94, -6.15, -3.2], [1.93, -4.78, -0.73], [4.45, -3.94, -0.28], [4.45, -7.24, -3.1], [1.55, -6.28, 0.01], [7.25, -4.67, 2.44], [7.23, -6.33, -0.02], [1.56, -4.64, 2.44], [1.91, -6.16, 1.68], [6.93, -4.85, 4.11], [6.87, -6.18, 1.65], [1.9, -4.81, 4.11], [4.43, -4.08, 4.67], [4.41, -7.1, 2.15], [1.57, -6.33, 4.86], [7.28, -4.65, 7.27], [7.3, -6.34, 4.85], [1.56, -4.65, 7.28], [1.94, -6.15, 6.53], [6.97, -4.82, 8.97], [6.99, -6.2, 6.53], [1.89, -4.78, 8.96], [4.44, -4.01, 9.45], [4.46, -7.03, 7.02], [1.56, -6.31, 9.7], [7.25, -4.69, 12.17], [7.32, -6.32, 9.72], [1.57, -4.65, 12.15], [1.9, -6.16, 11.38], [6.86, -4.89, 13.83], [6.94, -6.21, 11.4], [1.94, -4.82, 13.8], [4.34, -3.55, 13.84], [4.41, -7.05, 11.82], [6.01, -3.53, 4.83], [11.72, -1.97, 7.28], [11.43, -3.49, 4.71], [6.12, -1.87, 7.21], [6.31, -3.47, 6.55], [11.33, -2.1, 8.95], [11.36, -3.44, 6.43], [6.29, -2.07, 8.97], [8.86, -1.17, 9.5], [8.87, -4.3, 7.03], [1.36, -12.09, -4.9], [7.4, -10.25, -2.43], [1.61, -9.9, -3.84], [0.7, -10.87, -1.81], [1.74, -11.68, -3.12], [6.98, -10.25, -0.72], [7.2, -11.75, -3.0], [1.92, -10.35, -0.7], [4.4, -9.46, -0.25], [4.47, -12.46, -2.74], [2.16, -11.77, 0.15], [7.31, -10.18, 2.39], [7.26, -11.82, -0.04], [1.55, -10.13, 2.47], [2.02, -11.68, 1.77], [7.0, -10.33, 4.08], [6.94, -11.69, 1.66], [1.9, -10.27, 4.12], [4.45, -9.45, 4.57], [4.46, -12.52, 2.19], [1.54, -11.79, 4.91], [7.34, -10.12, 7.26], [7.38, -11.87, 4.81], [1.64, -10.16, 7.28], [2.04, -11.64, 6.53], [6.98, -10.28, 8.94], [7.09, -11.63, 6.5], [1.91, -10.22, 8.98], [4.45, -9.38, 9.43], [4.57, -12.61, 6.75], [5.99, -9.08, -0.02], [11.76, -7.45, 2.42], [11.77, -9.1, 0.0], [5.99, -7.42, 2.43], [6.35, -8.93, 1.66], [11.42, -7.55, 4.11], [11.44, -8.97, 1.68], [6.36, -7.58, 4.1], [8.87, -6.76, 4.6], [8.88, -9.83, 2.12], [6.03, -9.11, 4.83], [11.77, -7.38, 7.32], [11.77, -9.05, 4.86], [6.03, -7.4, 7.27], [6.36, -8.93, 6.51], [11.41, -7.53, 8.99], [11.44, -8.9, 6.55], [6.4, -7.56, 8.95], [8.9, -6.68, 9.51], [8.91, -9.71, 7.04], [6.01, -14.57, 0.0], [11.83, -12.88, 2.42], [11.71, -14.57, 0.07], [6.04, -12.93, 2.46], [6.34, -14.45, 1.68], [11.68, -12.83, 4.15], [11.34, -14.41, 1.78], [6.44, -13.11, 4.11], [8.98, -12.23, 4.56], [8.83, -15.31, 2.22]]}}, "notes_on_the_results": {"doubts": ["At 46.9 eV a O–Si distance fell to 0.97 Å, where these PAW files put two free atoms' energy 2.6 eV (6% of the kick) under that with all electrons.", "At 51.4 eV a O–Si distance fell to 0.95 Å, where these PAW files put two free atoms' energy 3.2 eV (6% of the kick) under that with all electrons."]}, "run_times": ["r²SCAN relaxation of the crystal's own cell in VASP (10 atoms): 422 s on 16 vCPUs (Intel Xeon).", "r²SCAN relaxation in VASP (200 atoms): 617 s on 32 vCPUs (Intel Xeon).", "a leg of a r²SCAN trajectory in VASP, 42 runs (200 atoms): 790 to 4,096 s each on 32 vCPUs (AMD EPYC, Intel Xeon).", "r²SCAN relaxation after a trajectory, in VASP (200 atoms): 1,079 s on 32 vCPUs (Intel Xeon).", "single points in VASP (r²SCAN, PBEsol, RPBE), 3 runs (200 atoms): 349 to 1,037 s each on 32 vCPUs (AMD EPYC).", "single point in VASP (r²SCAN), 7 runs (200 atoms): 298 to 2,544 s each on 32 vCPUs (AMD EPYC, Intel Xeon).", "single points in VASP (r²SCAN, HSE06), 3 runs (200 atoms): 1,570 to 2,951 s each on 32 vCPUs (AMD EPYC, Intel Xeon).", "r²SCAN single point in VASP, with Bader's charges by critic2 (200 atoms): 233 s on 32 vCPUs (AMD EPYC)."]}